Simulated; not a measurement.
{"formula": "Mg2Pt9Ga", "space_group": "P4/mmm", "property": "optical response and colour of a metal", "method": {"name": "r²SCAN", "program": "dft", "known_error": "In our tests on 21 metals, its reflectance near 633 nm missed the measured one by 4 percentage points in the median, but by 19 to 28 in copper, TiN and AuAl₂, and in an earlier test by 38 in VN."}, "notes": ["The spectrum is that of independent particles, without local fields or spin–orbit coupling. The free electrons' damping isn't calculated, but taken as 0.1 eV. The transitions between bands are smeared by 0.1 eV, and their lifetimes, which would smooth peaks and dips, are left out.", "A reflectance is a flat surface's at normal incidence, and the colour is that of its mirror reflection in daylight. They and ε are means over polarisations. The film is free-standing and has that mean ε, and the sunlight is AM1.5G. The sphere is far smaller than the wavelength, and a value for a range is a mean over photon energy. The dip is the lowest clear local minimum from 390 to 750 nm, and its place is only rough.", "The lowest plasmon is taken as the first energy at which ε₁ rises through zero with an ε₂ under 2, or under 5 if that zero is sharp. The strongest peak of energy loss can lie far higher. Over 8 eV ε₁ often grazes zero, so the plasmon can be many eV wide, and another zero could have counted. Its energy hasn't been tested against measurement."], "values": {"unscreened_plasma_energy_of_free_electrons_eV": 5.19, "least_unscreened_plasma_energy_over_polarisations_eV": 4.5, "polarisation_of_plasmon_and_onset": "across c", "lowest_plasmon_eV": 20.49, "interband_onset_eV": null, "reflectance_percent": {"450 nm": 64, "550 nm": 65, "633 nm": 57, "650 nm": 57}, "permittivity_at_633_nm": {"ε1": 1.9, "ε2": 26}, "dip_in_reflectance": {"wavelength_nm": 640, "reflectance_percent": 57}, "interband_ε2": {"0.5 eV": 59, "0.75 eV": 52, "1 eV": 35, "1.25 eV": 31, "1.5 eV": 30, "2 eV": 27, "3 eV": 14, "5 eV": 6.1}, "colour_CIELAB": {"L*": 84, "a*": -6, "b*": -1, "C*": 6}, "sunlight_absorbed_by_an_opaque_piece_percent": 35, "daylight_through_a_10_nm_film_percent": 13, "width_of_hyperbolic_range_eV": 0.0, "absorption_of_a_small_sphere_in_water_um2_per_um3": {"400 to 700 nm": 12, "700 to 1350 nm": 4.5}, "mean_interband_ε2_from_800_to_2500_nm": 40}, "structure": {"cell": {"a": 3.922, "c": 11.762}, "sites": [["Mg", "2g", 0, 0, 0.3327], ["Pt", "1c", 0.5, 0.5, 0], ["Pt", "2e", 0, 0.5, 0.5], ["Pt", "2h", 0.5, 0.5, 0.3326], ["Pt", "4i", 0, 0.5, 0.1647], ["Ga", "1a", 0, 0, 0]], "relaxed_in": "r²SCAN", "starting_structure": "a calculated one from the Alexandria database"}, "ground_state": {"method": "r²SCAN", "program": "dft", "energy_above_hull_meV_per_atom": 7, "magnetic_order": "none"}, "notes_on_the_results": {"notes": ["The free electrons' plasma energy is 5.19 eV (5.5 across c and 4.5 along c). The plasmon is given for light polarised across c, where the crystal conducts best. That polarisation's ε₁ first rises through zero at 1.87 eV, but with an ε₂ of 25 that is too damped to count as a plasmon. The lowest zero that is sharp, or has little loss, is the plasmon at 20.49 eV.", "Up to 8 eV, the mean ε₂ of the transitions between bands has a local peak of 33 at 2.2 eV. For light polarised across c, the ε₂ of the transitions between bands is already over 1 at 0.3 eV, the lowest energy that is looked at, so no onset is given. A clear window, in which it stays under 1 just above the plasmon, is looked for only where the plasmon lies under 5 eV.", "Between 0.5 and 5 eV, a small sphere of it in water absorbs with its most prominent peak at 4.75 eV, where its cross-section for each volume is 86 μm² per μm³ and ε is −2.2 + 5.2i. The sphere's plasmon needs ε₁ near −3.5 and a small ε₂.", "From 7.58 eV to 7.66 eV, ε₁ is negative for one polarisation and positive for another. But to count as hyperbolic it has to be larger in size than ε₂ in both, and no such range is 0.05 eV wide. Within that stretch it comes nearest at 7.60 eV, where ε is −0.04 + 4.9i across c and 0.03 + 4.8i along c."]}, "run_times": {"this_property": ["r²SCAN single point with independent-particle optics (12 atoms, 324 k-points, 162-point k-mesh for the optics, 201 bands, k·p interpolation between the k-points): 2.8 min on 4 vCPUs (AMD EPYC)."]}}